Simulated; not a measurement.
{"fragment": "TiI4", "formula": "TiI4", "covered_by": "CH3*, 12 in the cell, or 8.8 a nm²", "face": "C54-TiSi₂(111)", "about": "Part of a network of reactions for the thermal atomic layer deposition of TiSi2 on itself. The slab was cut from the crystal at rev-vdW-DF2's lattice (a = 4.805, b = 8.267, c = 8.541 Å), and is 6.9 Å thick, with its lowest 42% of atoms held and Si outermost. In rev-vdW-DF2 it had the lowest surface energy of 26 endings of 9 low-index faces that aren't polar, each in its smallest cell, at chemical potentials midway between those of the film's equilibria with its two neighbouring solids. In rev-vdW-DF2's tests of this slab with Cl, CO and an adatom, a finer k-mesh than the energies' moved an energy of adsorption by up to 0.01 eV (1.1%), a wider cell (where the site was the same) by 0.006 eV (0.5%), and more held layers by 0.04 eV (3.5%), where the percentages are of those energies' mean size. The film is taken to be this form of the crystal, though it may grow in another, or be amorphous.", "method": "Plane-wave PAW DFT in our DFT code. rev-vdW-DF2 made the structures and vibrations, from starts that learned potentials proposed, and r²SCAN+rVV10, optB88-vdW and RPBE are single points on those structures. optB88-vdW is close kin to rev-vdW-DF2, so their agreement shows little. RPBE has no dispersion, so it binds large fragments too weakly, to the slab and to each other. A star marks what is adsorbed. Energies are electronic, with no zero-point energy unless they say so. PET-MAD ran with D3 dispersion. The slab is Ti24Si48, with its lowest 30 atoms held, in a cell of 1.36 nm² by 27.5 Å, with a dipole correction. Its k-mesh is 2×2 shifted for structures and 3×3 for energies, which are extrapolated from a Gaussian smearing of 0.2 eV. Each energy had a search for lower electronic states. rev-vdW-DF2's also tested for a magnet, and the other methods have spin only where it found one. In a bond or a structure the slab's atoms are marked (s) and the layer's (l), and z is from the slab's highest atom under the layer alone. Atoms count as bonded within 1.22 times the sum of their covalent radii plus 0.1 Å, and hollows of different stacking aren't told apart. Wavenumbers are with the slab held still, so by the reduced mass the stretch of a bond to one of its atoms is too low, by up to about half where that atom is much the lighter. The layer is held still too, so the stretch of a heavy atom's bond to one of its light atoms can be several times too low. The layer's copies are spectators, and whatever the equation names is added to them. Every structure has that same count, which stay whole on the slab but are arranged anew, and its energy is taken against the layer alone, as its own search arranged it, which needn't be the lowest way. What is added can squeeze the spectators into the rest of a small cell, which can cost more than on a wide face at this coverage. Only a metal atom that is added, bare or in a complex, may bond to spectators, and not if one of its ligands is their like. Any other bond to one counts as another species, and so as another step. Whether such a layer would form, or last at a process's temperature, isn't tested here.", "the_layer_alone_in_rev-vdW-DF2": {"copies_by_their_bonds": {"C to 1 Si": 8, "C to 1 Si and 1 Ti; H to 1 Ti": 4}, "it_rebuilds_the_face": "It moves atoms of the slab by up to about 1.4 Å."}, "known_errors": ["Against 9 binding energies of H, O and small molecules on Ru, Rh and Ir, derived from measurements, the mean absolute error was 0.33 eV (29% of the mean size) in rev-vdW-DF2, 0.49 (43%) in r²SCAN+rVV10, 0.33 (29%) in optB88-vdW and 0.29 (25%) in RPBE. In rev-vdW-DF2, all of them were too strong. RPBE's error is mostly that of NH₃ and two alkanes, which it binds too weakly or not at all. In rev-vdW-DF2, 7 differences between them of over 0.2 eV (0.61 on average) were 25% off, and 100% had the right sign. So rev-vdW-DF2 missed our pass mark (0.2 eV and 25%, with differences under 50% off and 85% right in sign). Trends between faces are barely tested. No measured case had a halogen, a precursor or a large ligand, or was on Mo or a compound.", "In all 26 whole reactions that were checked against tabulated enthalpies (of metal halides, carbonyls and RuO₄), all four methods put the way from the gaseous precursor to the film too far uphill, by a mean 1.6 to 1.9 eV a molecule (47% to 57% of the mean size). Their spread doesn't show this error, and how it's shared among the steps is unknown.", "That check is of clean faces. Among spectators only two values were checked, water's binding among O on Ru and CO's barrier to burning among O on Rh (with 0.44 of a layer, against the measured 0.5), and the mean absolute error was 0.18 eV (20% of the mean size) in rev-vdW-DF2, 0.33 (37%) in r²SCAN+rVV10, 0.18 (21%) in optB88-vdW and 0.27 (30%) in RPBE. These are too few for a pass.", "A lower arrangement may exist. A fragment that is no step's reactant has seldom had such a start.", "Of 161 random states and tops on covered faces, a search twice as long from another seed found one lower by over 0.1 eV for 29 (18%), by 1.12 eV at most, and only a higher one for 25. It found one for 1 of the 2 that had none.", "In 14 random cases with no spin in the narrower cells, VASP's r²SCAN+rVV10 gave the saddles' heights over their two ends within 0.008 eV of this program's on average (1.0% of their mean size), and 0.04 eV at worst."], "search": "The learned potential PET-MAD relaxed 112 starts, and then 96 changes to the lowest. The starts brought the free molecule down onto the layer or into a hole in it, or took its poses from the clean face, so a lower form may lie behind a barrier. Some were set aside, as one of the slab's atoms left its site (29 starts); two spectators came within bonding distance (21 starts); it broke up (3 starts); a spectator broke up (2 starts); a spectator rose out of contact with the slab (1 start). Another learned potential relaxed the lowest again. DFT relaxed 4 of the proposed structures.", "reaction": "TiI4(g) → TiI4*", "its_energy_eV": {"covered": {"rev-vdW-DF2": -0.61, "r²SCAN+rVV10": -0.7, "optB88-vdW": -0.8, "RPBE": 0.15, "range": "0.95 eV, 168% of their mean size (0.19 eV without RPBE)", "signs": "differ, but only by RPBE's"}, "clean": {"rev-vdW-DF2": -1.5, "r²SCAN+rVV10": -1.43, "optB88-vdW": -1.44, "RPBE": 0.15}}, "rise_from_the_clean_face_eV": {"rev-vdW-DF2": 0.88, "r²SCAN+rVV10": 0.74, "optB88-vdW": 0.64, "RPBE": 0.0, "range": "0.88 eV, 156% of their mean size (0.24 eV without RPBE)", "signs": "too near zero to tell"}, "in_rev-vdW-DF2": {"bonded": "it lies clear of the slab", "bonded_on_the_clean_face": "Ti to 2 Si; I to 1 Si and 1 Ti (×2); I to 1 Si", "bonds_to_the_slab_Å": "none, and the nearest contact is 4.87 Å", "own_bonds_Å": {"Ti1–I2": 2.58, "Ti1–I3": 2.56, "Ti1–I4": 2.57, "Ti1–I5": 2.59}, "bader_charge_e": -0.23, "bader_charges_e": {"Ti1": 1.53, "I2": -0.45, "I3": -0.41, "I4": -0.44, "I5": -0.46}, "work_function_eV": {"the_layer_alone": 3.79, "with_it": 4.67}, "moment_of_the_cell_μB": 0.29, "wavenumbers_cm-1": "8 11 15 18 21 23 47 48 59 59 61 144 296 301 313", "to_the_nearest_spectators_Å": ["I2–H(l) 3.16", "I5–H(l) 3.24", "I2–H(l) 3.26"], "structure_Å": "Ti1 0.00 0.00 5.17; I2 -1.12 1.92 3.86; I3 -0.56 0.23 7.65; I4 2.55 0.14 4.84; I5 -0.89 -2.27 4.30; H(l) 0.94 2.15 1.48; H(l) 1.08 -1.81 1.76; H(l) -3.49 2.82 1.81"}, "notes": ["TiI4* is bound differently on the clean face (Ti to 2 Si; I to 1 Si and 1 Ti (×2); I to 1 Si), so the two faces' values are of unlike states."], "doubts": ["Some of these results are doubtful; see the notes after them."], "notes_on_the_results": {"doubts": ["TiI4*, with the layer, moves an atom of the slab by about 1.43 Å, so it doesn't simply lie on the face as that was cut.", "In rev-vdW-DF2 2 of 5 starts of TiI4* on the clean face didn't stay as they were. The lowest of those became TiI3* + I*, 0.71 eV below the given state, which may be short-lived."]}, "run_times": ["a search for a fragment's layers with the learned potential PET-MAD (168 atoms): 6,295 s on 16 vCPUs (AMD EPYC).", "anneals by molecular dynamics, and relaxations with a learned potential, and not DFT (120 atoms): 109 s on one shared H100.", "relaxations with a learned potential, and not DFT, 2 runs (120 to 125 atoms): 1 s each on one shared H100.", "rev-vdW-DF2 relaxation of a slab in our DFT code, 8 runs (120 to 125 atoms): 94 to 1,575 s each on 16 vCPUs (AMD EPYC, Intel Xeon).", "rev-vdW-DF2 single point on a slab in our DFT code, with a search for lower electronic states, 3 runs (120 atoms): 34 to 384 s each on 16 vCPUs (AMD EPYC, Intel Xeon).", "a search for a fragment's poses with the learned potential PET-MAD (77 atoms): 637 s on 16 vCPUs (AMD EPYC).", "a search for a fragment's poses among spectators with the learned potential PET-MAD (125 atoms): 1,305 s on 16 vCPUs (AMD EPYC).", "r²SCAN+rVV10 single point on a slab in our DFT code, with a search for lower electronic states (120 atoms): 161 s on 16 vCPUs (AMD EPYC).", "optB88-vdW single point on a slab in our DFT code, with a search for lower electronic states (120 atoms): 55 s on 16 vCPUs (AMD EPYC).", "RPBE single point on a slab in our DFT code, with a search for lower electronic states (120 atoms): 47 s on 16 vCPUs (AMD EPYC).", "rev-vdW-DF2 single point on a slab in our DFT code, with a search for lower electronic states (125 atoms): 478 s on 32 vCPUs (Intel Xeon).", "rev-vdW-DF2 force constants of an adsorbate by finite differences in our DFT code (125 atoms): 1,281 s on 16 vCPUs (Intel Xeon).", "r²SCAN+rVV10 single point on a slab in our DFT code, with a search for lower electronic states (125 atoms): 350 s on 32 vCPUs (AMD EPYC).", "optB88-vdW single point on a slab in our DFT code, with a search for lower electronic states (125 atoms): 377 s on 32 vCPUs (Intel Xeon).", "RPBE single point on a slab in our DFT code, with a search for lower electronic states (125 atoms): 171 s on 32 vCPUs (Intel Xeon)."]}